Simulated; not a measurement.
{"formula": "Ca2ScPt7Si3", "space_group": "I-4m2", "property": "electric field gradients and quadrupole couplings", "method": {"name": "r²SCAN", "program": "dft", "known_error": "These runs use's own PAW data, which differ from the ground state's."}, "notes": ["The gradients are for atoms at rest. Vzz is the tensor's principal value of largest size. A coupling is the size of eQVzz/h, for the isotope's tabulated quadrupole moment Q (Stone, IAEA, INDC(NDS)-0833, 2021). A site's number counts its element's sites in the structure's order.", "Spin–orbit coupling is left out, which can move the gradients at and beside Pt. In our tests it moved some heavy elements' by next to nothing, and Bi's in Bi₂Se₃ by over half."], "caution": "Some of these results are doubtful; see the notes after them.", "values": {"sites": {"Ca": {"Vzz_1e21_V_per_m2": 0.74, "asymmetry": 0.84, "isotope": "43Ca", "quadrupole_coupling_size_MHz": 0.731, "highest_NQR_line_MHz": 0.145}, "Sc": {"Vzz_1e21_V_per_m2": -0.03}, "Pt1": {"Vzz_1e21_V_per_m2": -10.7, "asymmetry": 0.0, "Vzz_axis": "along c"}, "Pt2": {"Vzz_1e21_V_per_m2": 27.6, "asymmetry": 0.35, "Vzz_axis": "at right angles to c"}, "Pt3": {"Vzz_1e21_V_per_m2": -4.04, "asymmetry": 0.29, "Vzz_axis": "at right angles to c"}, "Pt4": {"Vzz_1e21_V_per_m2": -5.93, "asymmetry": 0.09, "Vzz_axis": "at right angles to c"}, "Si1": {"Vzz_1e21_V_per_m2": 0.81, "asymmetry": 0.0}, "Si2": {"Vzz_1e21_V_per_m2": -1.73, "asymmetry": 0.15}}}, "structure": {"cell": {"a": 4.048, "c": 27.673}, "sites": [["Ca", "4e", 0, 0, 0.1646], ["Sc", "2a", 0, 0, 0], ["Pt", "2b", 0, 0, 0.5], ["Pt", "4e", 0, 0, 0.2934], ["Pt", "4f", 0, 0.5, 0.0729], ["Pt", "4f", 0, 0.5, 0.5731], ["Si", "2c", 0, 0.5, 0.25], ["Si", "4e", 0, 0, 0.3793]], "relaxed_in": "r²SCAN", "starting_structure": "a guess, made by putting other elements into another crystal's structure, and relaxing or resizing it with learned potentials"}, "ground_state": {"method": "r²SCAN", "program": "dft", "energy_above_hull_meV_per_atom": 0, "magnetic_order": "none"}, "notes_on_the_results": {"notes": ["By Löwdin's projections in the DFT code, Pt1's d orbitals hold 9.07 electrons, and dxy + dx²−y² − (dxz + dyz)/2 − dz² is −0.01, with z along the axis of Vzz; Pt2's d orbitals hold 9.06 electrons, and dxy + dx²−y² − (dxz + dyz)/2 − dz² is −0.25, with z along the axis of Vzz; Pt4's d orbitals hold 8.98 electrons, and dxy + dx²−y² − (dxz + dyz)/2 − dz² is +0.12, with z along the axis of Vzz. These counts move charge from anions to cations, so they compare only between sites with like neighbours, and to about 0.03 electron. A positive imbalance makes Vzz more positive, but uneven p orbitals, which aren't counted, often outweigh it.", "The gradient at Pt1, Pt2, Pt3 and Pt4 is what is left of large parts that cancel.", "At Ca, Sc, Si1 and Si2, a coarser mesh of k-points may change the gradient by up to a quarter, or by 0.04 × 10²¹ V/m² where it is small.", "We haven't compared a gradient at Pt1, Pt2, Pt3 and Pt4 with measurement, so the known error doesn't cover it.", "At Sc the asymmetry comes out as 0.00, and 45Sc's coupling and highest NQR line as 0.177 and 0.038 MHz. Only Vzz is given as a value, and it shows only that the gradient is near zero, since in a metal so small a one may be mostly the k-mesh's noise.", "Where the asymmetry is near 1, Vzz's sign and axis say little."]}, "run_times": {"this_property": ["r²SCAN single point with electric field gradients (13 atoms, 1,024 k-points): 2.4 min on 4 vCPUs (Intel Xeon).", "r²SCAN single point with electric field gradients on a coarser k-mesh as a check (13 atoms, 400 k-points): 47 s on 4 vCPUs (Intel Xeon).", "r²SCAN single point (13 atoms, 400 k-points): 53 s on 4 vCPUs (AMD EPYC).", "Together these used 16 vCPU-minutes."]}}